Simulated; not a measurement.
{"what": "The least recoil energy that knocks SiCl(OH) off a surface, as in sputtering and in the ion step of plasma atomic layer etching", "surface": "α-quartz SiO₂(0001) with 9.7 geminal silanols per nm², then modified (OH replaced by Cl: 1 in the cell, or 0.7 per nm²)", "kick": "It's given to the group SiCl(OH), led by its Si, along the outward normal. All its atoms get the same velocity, whereas a real collision usually hits one. Of a recoil of the Si alone, only 35% would be the motion of the group as a whole, so its threshold could be quite different.", "series": "Other records change the material, its ending, the modifier, its coverage, the kicked atoms or the angle.", "method": "Born–Oppenheimer molecular dynamics in plane-wave PAW DFT, with r²SCAN in VASP, a cutoff of 400 eV and no dipole correction. It has Γ alone, Gaussian smearing of 0.08 eV, whose free energy it follows, and the PAW files Cl, H, O and Si.", "search": "The kicked atoms are given one common velocity, and the rest start still, at 0 K. Velocity Verlet moves them on VASP's forces, with no thermostat and a time step that keeps each move under about 0.1 Å. As bonds stretch, the electrons are solved again from spin-polarised starts, and a lower state is taken. A trial near the threshold then goes back to about where that state became the lower. The energy that it still gains is added to the outward motion of the kicked atoms and their ligands. A trial ends once the leading atom has turned back, or has come clear, with whatever it carries, by 2.5 Å more than the covalent radii's sum and at least 4 Å, or by 0.8 Å less once it's over the whole slab and pulled by under 0.2 eV/Å. One that does neither in 1.6 ps or 700 steps, or that nears the slab's next image, counts as not leaving. One that is clear counts as leaving if it has energy to spare. That is its kinetic energy along the normal, less the binding that remains and the numerical drift of the total energy, of which a hot molecule, or one with atoms that weren't kicked, is charged only its rise's share. The binding comes from the slab and the fragment calculated apart, each neutral and as it stands. Kicks are tried until one that takes it off and one that doesn't lie within 6%. That assumes that a stronger kick never does less, which can fail where the atom runs into others or can take them with it. Where that seemed likely, a weaker kick was tried too.", "limits": "This is one site and one direction, and counts only the first flight. What leaves is taken to be neutral, and the electrons stay in their lowest state that was found. Their total spin is free to change, which a real flight may be too quick for, and would then cost more. There are no vibrations, which would spread the threshold, and no spin–orbit coupling, which would lower it for a heavy open-shell atom. It isn't the ion energy at which sputtering begins, since an ion passes on only part of its energy, and that has to be turned outwards.", "check_against_measurements": "Three thresholds in r²SCAN were checked against electron-beam damage. A threshold's largest part is the energy to free an atom, which was checked by 24 elements' cohesive energies, without zero-point or spin–orbit terms. In r²SCAN those are a mean of 0.36 eV (6%) off, and the differences between elements 0.51 eV (25%), of which 94% have the right sign. The three thresholds meet the marks that were set beforehand, and those differences miss theirs, of 20%. Neither check has a surface of this sort, so it's unchecked.", "slab": "ClH₂₇O₈₃Si₃₅, over 144 Å². The slab was cut from the bulk crystal, with five planes of Si. Its lowest layers are held at the bulk's places, and their cut bonds are capped with OH. Its top was annealed with the learned potential PET-MAD-S 1.6, and r²SCAN+rVV10 then chose among several forms. The modified layer is the lowest, in r²SCAN+rVV10 in our DFT code, of those that learned potentials proposed after 3,880 trial structures. A plasma leaves a layer that is less ordered, and often thicker. Its lattice is r²SCAN+rVV10's, from our DFT code. Its free atoms were relaxed in r²SCAN in VASP, to a largest force of 0.03 eV/Å.", "threshold_in_r²SCAN": {"eV": 21.3, "between_eV": [20.74, 21.83], "found": "as the middle of those two kicks, to within 2.6%", "the_Si_leaves_just_above_it_as": "SiO(OH)"}, "doubts": ["Some of these results are doubtful; see the notes after them."], "the_kicked_atoms": {"about": "In r²SCAN, before the kick. Bonds are judged by distance, up to 1.25 times the covalent radii's sum, but none is counted between a compound's cations, and only one for an H on a non-metal. Bader's charges scatter by about 0.1 e between like atoms.", "kicked_mass_Da": 80.5, "depth_of_the_Si_under_the_highest_atom_Å": 1.6, "bonds_to_the_rest_Å": {"Si–O": [1.61, 1.61]}, "bonds_within_the_group_Å": {"Si–O": [1.61], "Si–Cl": [2.05], "O–H": [0.99]}, "Bader_charges_e": {"the_kicked_Si": 3.16, "the_whole_group": 1.62, "mean_of_the_atoms_that_hold_it": {"O": -1.62}}, "the_slab's_gap_on_these_k_points_eV": 6.3}, "frozen_removal_energy": {"about": "The energy to take the kicked atoms far away with every atom frozen, theirs and the slab's, as single points on the r²SCAN structure. The slab and the free atoms are each neutral, and each the lowest that a few starting spins led to. The other methods start from r²SCAN's electronic states, and only rVV10 has long-range dispersion. Nothing relaxes, so it's more than a desorption energy.", "eV": {"r²SCAN": 11.03, "r²SCAN+rVV10": 11.37, "PBEsol": 11.06, "RPBE": 9.44, "HSE06": 10.71}, "the_methods": "agree that it costs energy", "spread_eV": 1.93, "spread_%_of_r²SCAN's": 17.5, "moments_in_r²SCAN_μB": {"free SiCl(OH)": 0, "the slab that is left": 2.0}}, "trials_in_r²SCAN": [{"kick_eV": 15.73, "outcome": "the Si turned back", "kicked_atoms_that_tore_off_the_Si": ["Cl"], "after_fs": 86, "steps_calculated": 60, "highest_rise_of_the_group's_centre_Å": 2.29, "gained_by_changes_of_spin_state_eV": 0.04, "drift_of_the_total_energy_%_of_the_kick": 2.0}, {"kick_eV": 19.66, "outcome": "the Si turned back", "kicked_atoms_that_tore_off_the_Si": ["Cl"], "after_fs": 81, "steps_calculated": 57, "highest_rise_of_the_group's_centre_Å": 2.79, "gained_by_changes_of_spin_state_eV": 0.02, "drift_of_the_total_energy_%_of_the_kick": 1.5}, {"kick_eV": 20.74, "outcome": "the Si turned back", "kicked_atoms_that_tore_off_the_Si": ["Cl"], "others_that_flew_clear_and_were_taken_out": ["Cl, with 2.26 eV along the normal"], "after_fs": 98, "steps_calculated": 69, "highest_rise_of_the_group's_centre_Å": 3.12, "gained_by_changes_of_spin_state_eV": 0.03, "drift_of_the_total_energy_%_of_the_kick": 1.4}, {"kick_eV": 21.83, "outcome": "SiO(OH) leaves", "kicked_atoms_that_tore_off_the_Si": ["Cl"], "others_that_flew_clear_and_were_taken_out": ["Cl, with 2.38 eV along the normal"], "after_fs": 220, "steps_calculated": 155, "highest_rise_of_the_group's_centre_Å": 3.67, "kinetic_energy_along_the_normal_eV": 0.26, "binding_that_remains_eV": 0.09, "spare_eV": 0.03, "gained_by_changes_of_spin_state_eV": 0.03, "drift_of_the_total_energy_%_of_the_kick": 2.4}, {"kick_eV": 24.57, "outcome": "SiO(OH)Cl leaves", "after_fs": 153, "steps_calculated": 114, "highest_rise_of_the_group's_centre_Å": 6.21, "kinetic_energy_along_the_normal_eV": 5.73, "binding_that_remains_eV": 0.09, "spare_eV": 5.4, "gained_by_changes_of_spin_state_eV": 0.04, "drift_of_the_total_energy_%_of_the_kick": 1.6}], "the_slowest_flight_that_left": {"about": "In r²SCAN, after the kick of 21.83 eV. The rise, the kinetic energy and the pull are along the normal, for the centre of mass of the kicked atoms with any ligands that hung on them, less any that have broken away. Their moment is that within the PAW spheres, which hold only part of it.", "columns": ["fs", "rise_Å", "kinetic_energy_eV", "the_cell's_potential_energy_eV", "pull_back_eV_per_Å", "moment_μB"], "rows": [[7.49, 0.53, 19.12, 2.43, 8.19, 0.0], [15.15, 1.02, 14.74, 5.42, 9.3, 0.0], [24.83, 1.54, 9.97, 8.62, 8.87, 0.0], [35.63, 2.01, 6.01, 11.32, 7.67, 0.0], [50.92, 2.51, 3.95, 13.9, 1.41, 0.0], [68.92, 3.01, 2.38, 15.33, 2.94, 0.25], [91.42, 3.51, 1.91, 16.21, 1.26, 0.26]], "hardest_pull_eV_per_Å": 9.3, "at_a_rise_of_Å": 1.02, "as_SiO(OH)_comes_clear": {"angle_from_the_normal_deg": 29, "kinetic_energy_of_its_sideways_motion_eV": 0.08, "kinetic_energy_of_its_rotation_and_vibration_eV": 0.65, "kinetic_energy_of_the_slab_eV": 4.54, "largest_move_of_an_atom_of_the_slab_Å": 2.0}}, "tests_of_the_method": {"The frozen removal energy in r²SCAN on a shifted 2×2 mesh": {"eV": 11.03, "difference_eV": 0.0, "difference_%": 0.0}}, "structure": {"about": "In Å, with atoms counted from 0.", "cell": [[12.878, 0.0, 0.0], [-6.439, 11.153, 0.0], [0.0, 0.0, 23.9]], "symbols": ["Si", "Si", "Si", "Si", "Si", "Si", "Si", "O", "O", "O", "O", "O", "O", "O", "O", "O", "O", "O", "O", "O", "O", "Si", "Si", "Si", "Si", "Si", "Si", "Si", "O", "O", "O", "O", "O", "O", "O", "O", "O", "O", "O", "O", "O", "O", "H", "H", "H", "H", "H", "H", "H", "H", "H", "H", "H", "H", "H", "H", "O", "O", "O", "O", "O", "O", "O", "O", "O", "O", "O", "O", "O", "O", "Si", "Si", "Si", "Si", "Si", "Si", "Si", "O", "O", "O", "O", "O", "O", "O", "O", "O", "O", "O", "O", "O", "O", "Si", "Si", "Si", "Si", "Si", "Si", "Si", "O", "O", "O", "O", "O", "O", "O", "O", "O", "O", "O", "O", "O", "O", "Si", "Si", "Si", "Si", "Si", "Si", "Si", "O", "O", "O", "O", "O", "O", "H", "H", "H", "O", "O", "O", "O", "O", "O", "O", "H", "H", "H", "Cl", "H", "H", "H", "H", "H", "H", "H"], "positions": [[-0.493, 2.562, 3.098], [-1.413, 7.342, 3.098], [4.106, 0.968, 3.098], [3.186, 5.748, 3.098], [2.267, 10.528, 3.098], [7.786, 4.155, 3.098], [6.866, 8.935, 3.098], [0.478, 3.7, 3.697], [-0.442, 8.48, 3.697], [5.077, 2.107, 3.697], [4.157, 6.887, 3.697], [9.677, 0.514, 3.697], [8.757, 5.293, 3.697], [-5.042, 10.073, 3.697], [-2.709, 11.097, 4.291], [2.81, 4.724, 4.291], [1.891, 9.504, 4.291], [7.41, 3.131, 4.291], [6.49, 7.911, 4.291], [-0.869, 1.538, 4.291], [-1.789, 6.317, 4.291], [-3.974, 10.299, 4.89], [1.545, 3.926, 4.89], [0.625, 8.706, 4.89], [6.144, 2.333, 4.89], [5.224, 7.113, 4.89], [10.744, 0.739, 4.89], [-3.054, 5.519, 4.89], [0.299, 1.628, 2.0], [-0.621, 6.408, 2.0], [4.898, 0.035, 2.0], [3.978, 4.815, 2.0], [3.058, 9.595, 2.0], [8.578, 3.222, 2.0], [7.658, 8.001, 2.0], [-1.658, 3.46, 2.441], [-2.578, 8.24, 2.441], [2.942, 1.867, 2.441], [2.022, 6.647, 2.441], [7.541, 0.274, 2.441], [6.621, 5.054, 2.441], [5.701, 9.833, 2.441], [0.004, 0.703, 2.009], [-0.916, 5.483, 2.009], [-1.836, 10.263, 2.009], [3.683, 3.89, 2.009], [2.764, 8.669, 2.009], [8.283, 2.296, 2.009], [7.363, 7.076, 2.009], [10.314, 3.192, 2.192], [-3.484, 7.972, 2.192], [2.035, 1.599, 2.192], [1.115, 6.379, 2.192], [6.634, 0.006, 2.192], [5.714, 4.786, 2.192], [4.794, 9.565, 2.192], [2.007, 2.512, 5.506], [1.109, 7.301, 5.511], [6.614, 0.93, 5.528], [5.685, 5.703, 5.515], [4.769, 10.482, 5.518], [10.296, 4.104, 5.491], [-3.515, 8.881, 5.5], [-4.648, 11.138, 6.095], [0.886, 4.778, 6.098], [-0.055, 9.551, 6.086], [5.461, 3.186, 6.089], [4.549, 7.956, 6.094], [10.072, 1.582, 6.093], [9.135, 6.354, 6.089], [1.756, 1.471, 6.718], [0.857, 6.264, 6.725], [-0.087, 11.029, 6.729], [5.442, 4.666, 6.732], [4.504, 9.438, 6.724], [10.043, 3.07, 6.705], [-3.78, 7.841, 6.708], [0.311, 1.666, 7.412], [-0.588, 6.477, 7.413], [4.903, 0.075, 7.412], [4.029, 4.894, 7.481], [3.062, 9.633, 7.421], [8.606, 3.269, 7.406], [7.656, 8.05, 7.405], [2.905, 1.694, 7.832], [2.005, 6.487, 7.845], [7.492, 0.076, 7.859], [6.612, 4.885, 7.827], [5.644, 9.648, 7.855], [-1.678, 3.308, 7.807], [-2.638, 8.052, 7.826], [-0.405, 2.617, 8.506], [-1.332, 7.405, 8.51], [4.184, 1.001, 8.525], [3.267, 5.808, 8.58], [2.33, 10.53, 8.553], [7.888, 4.194, 8.521], [6.942, 8.973, 8.523], [0.671, 3.685, 9.043], [-0.326, 8.546, 9.027], [5.253, 2.081, 9.062], [4.309, 6.903, 9.171], [9.826, 0.471, 9.094], [8.951, 5.274, 9.064], [-4.888, 10.064, 9.067], [3.712, 0.174, 9.829], [2.781, 4.968, 9.867], [1.876, 9.674, 9.844], [7.425, 3.335, 9.809], [6.505, 8.122, 9.834], [-0.904, 1.803, 9.809], [-1.771, 6.557, 9.816], [-3.969, 10.435, 10.352], [1.551, 4.043, 10.362], [0.585, 8.831, 10.347], [6.188, 2.439, 10.334], [5.366, 7.123, 10.372], [10.742, 0.915, 10.347], [-3.003, 5.658, 10.34], [1.557, 0.203, 11.352], [0.582, 4.886, 11.369], [-0.29, 9.823, 11.324], [5.283, 3.362, 11.346], [9.813, 1.816, 11.347], [8.956, 6.563, 11.348], [-0.375, 4.68, 11.346], [4.319, 3.198, 11.352], [8.852, 1.627, 11.34], [2.32, 2.806, 11.07], [1.154, 7.538, 11.084], [6.931, 1.212, 11.075], [6.174, 5.84, 10.921], [5.101, 10.872, 11.108], [-2.266, 4.415, 11.073], [-3.237, 9.199, 11.091], [1.93, 1.929, 11.273], [0.773, 6.652, 11.236], [4.671, 10.08, 11.466], [4.386, 7.95, 11.97], [8.006, 6.33, 11.358], [-1.245, 9.628, 11.382], [9.264, 8.31, 11.269], [10.202, 3.544, 11.267], [5.751, 4.99, 11.197], [6.546, 0.319, 11.249], [0.595, 0.03, 11.361]], "held_atoms": [0, 1, 2, 3, 4, 5, 6, 7, 8, 9, 10, 11, 12, 13, 14, 15, 16, 17, 18, 19, 20, 21, 22, 23, 24, 25, 26, 27, 28, 29, 30, 31, 32, 33, 34, 35, 36, 37, 38, 39, 40, 41, 42, 43, 44, 45, 46, 47, 48, 49, 50, 51, 52, 53, 54, 55], "kicked_atoms": [116, 131, 143, 138], "direction_of_the_kick": [0, 0, 1], "moves_of_over_0.2_Å_by_the_end_of_the_trial_at_21.83_eV": {"O 58": [-0.29, -0.06, 0.09], "O 68": [0.25, 0.04, 0.09], "Si 71": [0.23, 0.07, -0.09], "Si 73": [0.36, -0.03, -0.05], "Si 75": [0.17, 0.01, 0.17], "O 77": [0.17, 0.0, 0.22], "O 78": [0.44, 0.26, 0.21], "O 79": [0.06, -0.44, 0.38], "O 80": [0.44, -0.07, 0.1], "O 82": [0.25, -0.19, 0.3], "O 83": [-0.14, 0.0, -0.18], "O 84": [0.26, -0.11, -0.04], "O 85": [0.61, 0.09, -0.74], "O 87": [0.49, 0.01, -0.2], "O 89": [0.19, 0.07, 0.17], "Si 91": [0.17, 0.0, 0.2], "Si 93": [-0.26, -0.53, 0.2], "Si 94": [0.51, 0.33, -0.43], "Si 96": [-0.05, -0.33, 0.14], "Si 97": [-0.65, -0.76, -0.23], "O 98": [0.34, -0.08, 0.16], "O 99": [-0.16, -0.14, 0.45], "O 100": [-0.47, -0.89, 0.85], "O 101": [0.81, 0.09, -0.69], "O 102": [-0.18, 0.2, -0.11], "O 103": [-0.27, -0.69, 0.78], "O 104": [-0.82, -1.45, 0.49], "O 105": [-1.03, -0.63, -0.55], "O 106": [0.21, 0.79, -0.37], "O 108": [-0.72, -0.38, -0.47], "O 109": [0.03, 0.84, 5.41], "O 111": [-0.37, -0.29, -0.32], "Si 112": [-0.66, -0.8, -0.13], "Si 113": [0.44, 0.57, -0.31], "Si 114": [-0.03, 0.19, 0.19], "Si 115": [-0.24, -0.27, 0.22], "Si 116": [0.31, 1.23, 3.85], "Si 118": [0.03, -0.29, 0.2], "O 119": [-0.44, -0.77, 0.01], "O 120": [0.5, 0.48, -0.22], "O 121": [-0.01, 0.34, 0.02], "O 122": [-0.02, -0.18, 0.25], "O 123": [-0.01, 0.31, -0.16], "O 124": [0.26, -0.27, 0.38], "H 125": [0.54, 0.38, -0.06], "H 126": [0.09, 0.39, 0.04], "H 127": [0.0, 0.32, 0.05], "O 128": [0.69, 0.84, -0.23], "O 129": [-0.16, 0.38, 0.53], "O 130": [0.15, 0.13, 0.32], "O 131": [-0.99, 1.03, 3.14], "O 132": [-0.62, -0.12, -0.09], "O 133": [0.37, -0.01, 0.21], "O 134": [-0.21, -0.51, -0.28], "H 135": [0.76, 0.83, -0.21], "H 136": [0.32, 0.31, 0.18], "H 137": [-0.87, 0.09, -0.08], "Cl 138": [0.45, 0.3, 4.92], "H 139": [1.54, -0.22, 1.26], "H 140": [0.03, 0.28, 0.16], "H 141": [-0.03, -0.41, 0.09], "H 142": [0.44, -0.04, 0.2], "H 143": [-1.21, 1.29, 2.45], "H 144": [0.24, 0.11, 0.35], "H 145": [-0.17, -0.93, 0.58]}}, "notes_on_the_results": {"doubts": ["A kick of 15.73 eV already tears Cl off the Si, which stays. So the kick that the Si needs doesn't show how strongly it's held."]}, "run_times": ["r²SCAN relaxation in VASP (146 atoms): 950 s on 32 vCPUs (AMD EPYC).", "single point in VASP (r²SCAN), 6 runs (141 to 146 atoms): 171 to 751 s each on 32 vCPUs (AMD EPYC, Intel Xeon).", "single points of a free atom or molecule in VASP, in several spin states (r²SCAN), 3 runs (4 to 5 atoms): 69 to 126 s each on 16 vCPUs (AMD EPYC, Intel Xeon).", "a leg of a r²SCAN trajectory in VASP, 13 runs (146 atoms): 420 to 5,247 s each on 32 vCPUs (AMD EPYC, Intel Xeon).", "single points in VASP (r²SCAN, r²SCAN+rVV10, PBEsol, RPBE), 2 runs (142 to 146 atoms): 178 to 594 s each on 32 vCPUs (AMD EPYC).", "single points of a free atom or molecule in VASP, in several spin states (r²SCAN, r²SCAN+rVV10, PBEsol, RPBE) (4 atoms): 112 s on 16 vCPUs (AMD EPYC).", "r²SCAN single point in VASP, with Bader's charges by critic2 (146 atoms): 96 s on 32 vCPUs (Intel Xeon).", "single points in VASP (r²SCAN, HSE06), 2 runs (142 to 146 atoms): 701 to 1,130 s each on 32 vCPUs (AMD EPYC).", "single points of a free atom or molecule in VASP, in several spin states (r²SCAN, HSE06) (4 atoms): 79 s on 16 vCPUs (AMD EPYC)."]}